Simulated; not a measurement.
{"formula": "Na3Si17", "space_group": "Fd-3m", "property": "relaxed structure and ground state", "method": {"name": "BLYP", "program": "dft", "in_general": "The crystal is relaxed with density functional theory in a plane-wave PAW code, using BLYP, a GGA functional, with spin. DFT starts from a learned potential's guess (PET-MAD or PET-OMat) where that lies near the starting structure, and from the starting structure too where the guess goes far. A few collinear magnetic orders are tried wherever a moment survives, and the relaxation keeps the starting symmetry unless such an order lowers it. All this is at 0 K, for perfectly ordered crystals, without zero-point energy, spin–orbit coupling, a Hubbard U or long-range dispersion forces."}, "structure": {"origin_choice": 2, "cell": {"a": 14.989}, "sites": [["Na", "8a", 0.125, 0.125, 0.125], ["Na", "16d", 0.5, 0.5, 0.5], ["Si", "8b", 0.375, 0.375, 0.375], ["Si", "32e", 0.2822, 0.2822, 0.2822], ["Si", "96g", 0.0673, 0.0673, 0.871]], "relaxed_in": "BLYP", "starting_structure": "a measured one from the Crystallography Open Database", "before_relaxation": {"space_group": "Fd-3m", "origin_choice": 2, "cell": {"a": 14.716}, "sites": [["Na", "8a", 0.125, 0.125, 0.125], ["Na", "16d", 0.5, 0.5, 0.5], ["Si", "8b", 0.375, 0.375, 0.375], ["Si", "32e", 0.282, 0.282, 0.282], ["Si", "96g", 0.0674, 0.0674, 0.8712]]}}, "values": {"volume_Å3_per_atom": 21.05, "density_g_per_cm3": 2.16, "formation_energy_eV_per_atom": 0.038, "band_gap_eV": 0.0, "magnetic_order": "none"}, "measured": ["Measured at an unlisted temperature: a = 14.716 Å (Stefanoski et al., Crystal Growth & Design, 2013; COD 4507227). The relaxed volume is 5.7% larger. In the measured cell, the relaxed fractional coordinates put every atom within 0.01 Å of its measured place."], "notes_on_the_results": {"notes": ["Relaxed Na₃Si₁₇: space group Fd-3m, 40 atoms in the primitive cell, 21.05 Å³ per atom, 2.16 g/cm³", "Neighbours: Na1 has 28 Si (12 at 4.00 and 16 at 4.08 Å). Na2 has 20 Si (2 at 3.25, 6 at 3.33 and 12 at 3.44 Å). Si1 has 4 Si at 2.41 Å and 4 Na at 3.25 Å. Si2 has 4 Si at 2.41 Å and 3 Na at 3.33 Å. Si3 has 4 Si (2 at 2.40, 1 at 2.41 and 1 at 2.45 Å) and 2 Na at 3.44 Å [2 more Na at 4.00 to 4.08 Å].", "Formation energy: 0.038 eV per atom, from bcc Na (space group Im-3m) and Si (space group Fd-3m).", "Magnetism: no moments survive from a start with parallel spins.", "Band gap (BLYP): none, so it is a metal. Its Fermi level lies about 0.8 eV above a gap of about 0.9 eV, with 6 electrons between them for every 40 atoms. The density of states at the Fermi level, averaged over about 0.1 eV, is 0.30 per eV per atom."]}, "run_times": {"this_calculation": ["The learned potential PET-MAD, first guess at the structure, which DFT may not use (40 atoms): 10 s on 4 vCPUs (Intel Xeon).", "BLYP single point, 2 runs (40 atoms): 16 s (16 k-points, spin-polarised) and 19 s (4×4×4 k-mesh, light settings) on 4 vCPUs.", "BLYP single point (40 atoms, 4×4×4 k-mesh, spin-polarised, light settings): 7 s on 16 vCPUs (AMD EPYC).", "BLYP relaxation, 2 runs (40 atoms): 8 s (5×5×5 k-mesh, 3 steps) and 15 s (4×4×4 k-mesh, 5 steps) on 16 vCPUs.", "BLYP single point with band energies (40 atoms, 4×4×4 k-mesh, bands at 32 k-points): 11 s on 16 vCPUs (AMD EPYC).", "Together these used 14 vCPU-minutes."]}}